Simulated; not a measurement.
{"formula": "Ba3Zn4Sn4", "space_group": "Immm", "property": "Bader charges", "method": {"name": "r²SCAN, with Bader's analysis of the density", "program": "our DFT code", "known_error": "In our tests on over 100 crystals, our DFT code's and VASP's mean charges of an element differed by 0.01 e in the median, and by about 0.3 e at most, in perchlorates, where our DFT code's match a calculation with all the electrons."}, "notes": ["Sites are numbered by element in the order of the structure's list, and are given only where an element's atoms differ by 0.05 e or more.", "A Bader charge is not an oxidation state: in a salt it's usually smaller, and in an alloy it also counts how the atoms share the space.", "Our own script averages the atoms' charges, and gives any maximum of the density on a bond between two like atoms of a non-metal or metalloid to those atoms.", "Electrons between the atoms, as in an electride, count as an atom's unless the density has a maximum there.", "The values leave out spin–orbit coupling."], "values": {"mean_charges_e": {"Ba": 1.25, "Zn": -0.16, "Sn": -0.78}, "charges_of_unlike_sites_e": {"Zn1": -0.08, "Zn2": -0.24, "Sn1": -0.85, "Sn2": -0.71}, "mean_basin_volumes_Å3": {"Ba": 29.1, "Zn": 22.2, "Sn": 35.3}}, "structure": {"cell": {"a": 4.724, "b": 4.947, "c": 27.159}, "sites": [["Ba", "2a", 0, 0, 0], ["Ba", "4j", 0.5, 0, 0.155], ["Zn", "4i", 0, 0, 0.2505], ["Zn", "4j", 0.5, 0, 0.4017], ["Sn", "4i", 0, 0, 0.4463], ["Sn", "4j", 0.5, 0, 0.3027]], "relaxed_in": "r²SCAN", "starting_structure": "a calculated one from the Alexandria database"}, "ground_state": {"method": "r²SCAN", "program": "our DFT code", "energy_above_hull_meV_per_atom": 12, "magnetic_order": "none"}, "run_times": {"this_property": ["Our DFT code, r²SCAN single point with Bader charges (11 atoms, 288 k-points): 49 s on 4 vCPUs (AMD EPYC)."]}}